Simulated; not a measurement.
{"formula": "Al2S2IBr", "space_group": "Cm", "property": "effective masses", "method": {"name": "r²SCAN+rVV10 without spin–orbit coupling or phonons, as the bare bands' conductivity masses, averaged over each edge's carriers at 300 K", "program": "The DFT code and BoltzTraP2 26.3.1", "known_error": "In our tests against HSE06 with spin–orbit coupling, r²SCAN's mean masses were 8% off for the electrons of 12 semiconductors and 13% off for the holes of nine, which were mostly too light."}, "notes": ["A carrier's mass is the harmonic mean over directions.", "The distance to the next band is the least at one k-point, among the states within 0.1 eV of the edge.", "Spin–orbit coupling on its heavy atoms can change the masses markedly.", "Values are capped at 50 mₑ. A heavier mass is only rough, and the interpolation's noise can make it far too light.", "Coordinates of k are in the reciprocal axes of the conventional cell.", "The remaining notes are on the crystal's structure and ground state.", "The gap in r²SCAN+rVV10 is typically 20 to 30% too narrow, by our tests."], "structure": {"cell": {"a": 14.27, "b": 3.761, "c": 6.837, "beta": 112.67}, "sites": [["Al", "2a", 0, 0, 0], ["Al", "2a", 0.3523, 0, 0.0949], ["S", "2a", 0.5274, 0, 0.21], ["S", "2a", 0.824, 0, 0.8848], ["I", "2a", 0.2831, 0, 0.3744], ["Br", "2a", 0.0667, 0, 0.7498]], "relaxed_in": "r²SCAN+rVV10", "starting_structure": "a calculated one from the Open Quantum Materials Database"}, "values": {"electron_mass_mₑ": 0.58, "electron_masses_by_direction_mₑ": {"along b": 0.22, "at 5° from c": 1.9, "at 5° from the normal to the bc plane": 14}, "electron_density_of_states_mass_mₑ": 2.2, "effective_density_of_conduction_states_at_300_K_per_cm3": 8e+19, "conduction_bottom_at": "near k = (0.48, 0, 0.07)", "distance_to_the_next_conduction_band_eV": 0.63, "hole_mass_mₑ": 0.78, "hole_masses_by_direction_mₑ": {"along b": 0.27, "along c": 7.9, "normal to the bc plane": "over 50"}, "hole_density_of_states_mass_mₑ": 3.8, "effective_density_of_valence_states_at_300_K_per_cm3": 1.9e+20, "valence_top_at": "zone-boundary point k = (1, 0, 0)", "distance_to_the_next_valence_band_eV": 0.98}, "ground_state": {"method": "r²SCAN+rVV10", "program": "dft", "energy_above_hull_meV_per_atom": 35, "magnetic_order": "none"}, "notes_on_the_results": {"notes": ["The conduction band comes within 0.02 eV of its bottom at the zone-boundary point k = (1, 0, 0) too.", "Holes, whose edge lies at the zone-boundary point k = (1, 0, 0): 0.27 mₑ along b, 7.91 along c and 1300 normal to the bc plane, with a harmonic mean of 0.78. Their density-of-states mass, with all bands and valleys, is 3.83 mₑ. At the edge's own wavevector, the next band lies 1.37 eV lower. Among the states within 0.1 eV of the edge, that vertical distance falls to about 0.98 eV."]}, "run_times": {"this_property": ["r²SCAN+rVV10 single point with band energies, 2 runs (6 atoms, 60 k-points): 8 s (bands at 2 k-points) and 21 s (bands at 112 k-points) on 4 vCPUs (Intel Xeon).", "r²SCAN+rVV10 single point with band energies, 4 runs (6 atoms, 60 k-points): from 10 s to 16 s (both of those: bands at 320 k-points) on 16 vCPUs, summing to 49 s.", "BoltzTraP2, band interpolation and Boltzmann transport (6 atoms, 2 bands, 591 irreducible k-points): 4 s on 4 vCPUs (AMD EPYC).", "Together these used 15 vCPU-minutes."]}}